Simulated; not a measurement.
{"formula": "HfTiNbPt", "space_group": "P4mm", "property": "Bader charges", "method": {"name": "r²SCAN, with Bader's analysis of the density", "program": "our DFT code", "known_error": "In our tests on over 100 crystals, our DFT code's and VASP's mean charges of an element differed by 0.01 e in the median, and by about 0.3 e at most, in perchlorates, where our DFT code's match a calculation with all the electrons."}, "notes": ["A Bader charge is not an oxidation state: in a salt it's usually smaller, and in an alloy it also counts how the atoms share the space.", "Our own script averages the atoms' charges, and gives any maximum of the density on a bond between two like atoms of a non-metal or metalloid to those atoms.", "Electrons between the atoms, as in an electride, count as an atom's unless the density has a maximum there.", "The values leave out spin–orbit coupling."], "values": {"mean_charges_e": {"Hf": 1.17, "Ti": 1.11, "Nb": -0.49, "Pt": -1.78}, "mean_basin_volumes_Å3": {"Hf": 14.8, "Ti": 11.3, "Nb": 20.5, "Pt": 23.8}}, "structure": {"cell": {"a": 3.282, "c": 6.536}, "sites": [["Hf", "1a", 0, 0, 0], ["Ti", "1a", 0, 0, 0.4903], ["Nb", "1b", 0.5, 0.5, 0.7292], ["Pt", "1b", 0.5, 0.5, 0.25]], "relaxed_in": "r²SCAN", "starting_structure": "a calculated one from the Alexandria database"}, "ground_state": {"method": "r²SCAN", "program": "our DFT code", "energy_above_hull_meV_per_atom": 108, "magnetic_order": "none"}, "run_times": {"this_property": ["Our DFT code, r²SCAN single point with Bader charges (4 atoms, 2,744 k-points): 50 s on 4 vCPUs (Intel Xeon)."]}}